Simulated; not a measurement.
{"formula": "KZn(BH4)3", "space_group": "R3", "property": "piezoelectric response", "method": {"name": "r²SCAN, from the Berry phases and stresses of strained cells, the Born charges and the vibrations at Γ, at 0 K", "program": "dft", "known_error": "In our tests of r²SCAN on three crystals like wurtzite, d₃₃ was 2 to 20% from the measured one, and a soft crystal's coefficients, or those whose electrons' and atoms' parts largely cancel, can be much further off."}, "notes": ["The H nuclei's zero-point motion is left out, and can change the response greatly where a hydrogen bond is short or a group of atoms turns easily.", "The coefficients are the independent ones of one domain, in Voigt's notation, with x along a and y in the plane of a and b. e is for a held strain, and d for a free crystal. Both change sign in the inverted crystal.", "The remaining notes are on the crystal's structure and ground state.", "The gap in r²SCAN is typically 20 to 30% too narrow, by our tests."], "caution": "Some of these results are doubtful; see the notes after them.", "values": {"largest_longitudinal_e_C_per_m2": null, "largest_longitudinal_d_pC_per_N": null, "largest_shear_d_pC_per_N": null, "size_of_hydrostatic_d_pC_per_N": null, "largest_longitudinal_g_mV_m_per_N": null, "largest_thickness_coupling_k2_percent": null, "largest_shear_thickness_coupling_k2_percent": null, "largest_clamped_film_e31f_C_per_m2": null, "largest_harvesting_figure_GPa": null, "e_C_per_m2": null, "d_pC_per_N": null}, "structure": {"cell": {"a": 7.549, "c": 11.835}, "sites": [["K", "3a", 0, 0, -0.0112], ["Zn", "3a", 0, 0, 0.4935], ["B", "9b", 0.0306, 0.3882, 0.1545], ["H", "9b", 0.047, 0.2242, 0.576], ["H", "9b", 0.1171, 0.4401, 0.8441], ["H", "9b", 0.1519, 0.4469, 0.0731], ["H", "9b", 0.1882, 0.4432, 0.4609]], "relaxed_in": "r²SCAN", "starting_structure": "a measured one from the Crystallography Open Database"}, "ground_state": {"method": "r²SCAN", "program": "dft", "energy_above_hull_meV_per_atom": 16, "magnetic_order": "none"}, "notes_on_the_results": {"notes": ["The numbers that follow are only as calculated, and are too unsure to count as results. With the atoms free, the lowest eigenvalue of the elastic constants, which counts a shear's constant twice, is 0.6 GPa. That rests on soft vibrations, a small error in which would change it greatly, so the calculation can't tell whether the crystal is mechanically stable. A small error in the forces would change the coefficients e by more than a quarter, mostly through the vibration at 71 cm⁻¹. That vibration's kinetic energy is 66% K and 17% B.", "Piezoelectric stress coefficients, with x along a and y in the plane of a and b: e₁₁ = 0.16, e₁₄ = 0.04, e₁₅ = −0.01, e₂₂ = 0.04, e₃₁ = −0.02 and e₃₃ = −0.06 C/m². Strain coefficients, for a free crystal, as calculated but too unsure to count: d₁₁ = 50.8, d₁₄ = 257, d₁₅ = −31.2, d₂₂ = 16.7, d₃₁ = −0.2 and d₃₃ = −4.3 pC/N.", "Elastic constants, with the atoms free and no field: C₁₁ = 14.1, C₁₂ = 5.7, C₁₃ = 4.1, C₃₃ = 13.6, C₄₄ = 0.6, C₁₄ = −1.1 and C₁₅ = −0.3 GPa.", "The longitudinal e is largest in size along (x, y, z) = (0.57, 0.82, 0.08), at −0.17 C/m². Of that, +0.05 comes from the electrons with the atoms held, and −0.22 from the atoms' shifts, to which the vibration at 416 cm⁻¹ (55% B, 32% H and 13% Zn, by kinetic energy) gives −0.15.", "The coupling k² of a plate's longitudinal thickness vibration is too unsure to count as a result, since a strain or a vibration is so soft that a small error in its stiffness would change it by more than a quarter. A shear thickness vibration's k² is too unsure to count as a result, since a small error in the forces would change it by more than a quarter.", "A clamped film's transverse coefficient e₃₁,f is too unsure to count as a result, since a small error in the forces would change it by more than a quarter.", "The strain coefficients d are too unsure to count one by one, since together they would change by more than a quarter with C₁₁, C₂₂, … C₆₆ each 1 GPa stiffer and the vibrations stiffer by their likely error. Most of that change comes from the elastic constants. So stiffened, the largest longitudinal d would be 14.8 pC/N, a plate's largest voltage coefficient g would be 284 mV m/N and the largest shear coefficient would be 31.5 pC/N. The hydrostatic coefficient, which is the polarisation that an equal pressure on all sides gives, is less sensitive, and is 4.8 pC/N in size. For a field along the polar axis, in whichever sense gives the larger result, the least of the three principal strain coefficients is 0.2 pC/N. That is no further from zero than its error of 0.8 pC/N, so its sign isn't settled.", "Those oversensitive figures came out as follows: the longitudinal k² 3.6%, the shear k² 16.5%, e₃₁,f 0.26 C/m², e₃₁,f²/ε 1.1 GPa, the largest longitudinal d 56.4 pC/N, a plate's largest g 681.2 mV m/N and the largest shear coefficient 268.0 pC/N.", "The remaining notes are on the crystal's structure and ground state.", "Its volume ends 6% larger and its cell's c ends 8% longer than in the measured structure from which it began, which is beyond the usual error."]}, "run_times": {"this_property": ["r²SCAN DFPT Γ-point phonons, permittivity and Born charges with their ground state (17 atoms, 50 k-points, further k-points of its own for the field's response): 14 s on 16 vCPUs (AMD EPYC).", "r²SCAN single point with Berry-phase polarisation (17 atoms, 5×5×5 k-mesh): 11 s on 4 vCPUs (AMD EPYC).", "r²SCAN single point with Berry-phase polarisation, 4 runs (17 atoms, 5×5×5 k-mesh): 7 to 11 s each on 16 vCPUs (AMD EPYC), summing to 35 s.", "Together these used 14 vCPU-minutes."]}}